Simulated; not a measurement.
{"formula": "Bi2S6O21", "space_group": "P-1", "property": "point defect", "of": {"defect": "Pb on Bi's site", "site": ["Bi", "2i", 0.0821, 0.0927, 0.2639]}, "method": {"name": "HSE06 supercell at one k-point, with the atoms relaxed from where r²SCAN left them after a search in PBEsol, and corrected for its size, with r²SCAN's changes of energy in a larger supercell of 232 atoms", "program": "VASP 6.6.1, with our DFT code for the band gap and the permittivities, and pydefect 0.10.1 for the correction", "known_error": "Only two deep acceptors' levels were checked, which were 0.06 and 0.13 eV deeper than measured; it binds localised holes less deeply than our study in r²SCAN, by up to 2 eV in the widest gaps; those tests had no larger supercell and no relaxation in the hybrid."}, "notes": ["Only the nearest neighbours are listed, so longer bonds may be left out. An element's sites are numbered in the order in which the structure lists them.", "In such a compound of Bi, HSE06's gap may be too wide as well as too narrow, and the levels' depths err with it.", "The remaining notes are on the crystal's structure and ground state.", "With spin–orbit coupling a gap in r²SCAN is usually too narrow, so it needn't be nearer the real one than the gap without."], "caution": "Some of these results are doubtful; see the notes after them.", "values": {"host_band_gap_eV": 6.01, "stable_charges": [1, -1], "further_charges_may_be_stable": true, "transition_levels": [{"charges": "+1/-1", "above_valence_band_eV": 0.75, "below_conduction_band_eV": 5.26}]}, "structure": {"cell": {"a": 6.623, "b": 10.239, "c": 11.66, "alpha": 90.78, "beta": 96.42, "gamma": 94.46}, "sites": [["Bi", "2i", 0.0821, 0.0927, 0.2639], ["Bi", "2i", 0.3326, 0.4138, 0.7196], ["S", "2i", 0.0812, 0.8112, 0.4512], ["S", "2i", 0.1413, 0.445, 0.2375], ["S", "2i", 0.172, 0.1672, 0.9297], ["S", "2i", 0.2023, 0.6686, 0.9063], ["S", "2i", 0.4268, 0.0694, 0.7733], ["S", "2i", 0.4586, 0.7022, 0.5398], ["O", "2i", 0.0028, 0.9106, 0.1304], ["O", "2i", 0.0054, 0.5087, 0.6904], ["O", "2i", 0.0236, 0.422, 0.1108], ["O", "2i", 0.0314, 0.8035, 0.569], ["O", "2i", 0.0747, 0.2476, 0.6344], ["O", "2i", 0.16, 0.9409, 0.42], ["O", "2i", 0.1761, 0.7761, 0.8259], ["O", "2i", 0.1834, 0.1666, 0.0529], ["O", "2i", 0.206, 0.2969, 0.8826], ["O", "2i", 0.2148, 0.3203, 0.2734], ["O", "2i", 0.2256, 0.703, 0.0254], ["O", "2i", 0.2433, 0.0081, 0.707], ["O", "2i", 0.2609, 0.7162, 0.442], ["O", "2i", 0.306, 0.5423, 0.2217], ["O", "2i", 0.3455, 0.5789, 0.8708], ["O", "2i", 0.3702, 0.0881, 0.9049], ["O", "2i", 0.3736, 0.6258, 0.6294], ["O", "2i", 0.4087, 0.0141, 0.2096], ["O", "2i", 0.4178, 0.3733, 0.5282], ["O", "2i", 0.4577, 0.1683, 0.426], ["O", "2i", 0.4846, 0.1992, 0.7338]], "relaxed_in": "r²SCAN", "starting_structure": "a calculated one from the Materials Project"}, "ground_state": {"method": "r²SCAN", "program": "our DFT code", "energy_above_hull_meV_per_atom": 0, "magnetic_order": "none"}, "notes_on_the_results": {"notes": ["Charges from +1 to −1 were calculated, in a supercell of 116 atoms whose images lie 11.8 Å apart. There, at one mean-value k-point, away from Γ, VASP relaxed 67 defect structures with PBEsol, and then, with r²SCAN, the best at each charge that the defect held. A relaxation stops, often at its first step in the second functional, once it is predicted to gain under 4 meV more in the first or 8 meV in the second, and that gain is counted. One that runs out of steps may have up to 50 meV left. The size correction (after Kumagai and Oba) uses a static permittivity of 9.9 to 17.2 by axis. Each of two sites of Bi had its own search through the charges. The numbers here are for the site Bi1, on which the defect costs least in r²SCAN, to within 0.05 eV, at a charge of 0.", "VASP then relaxed the perfect cell and four of the defect's structures in HSE06, on the same lattice. The perfect cell's atoms moved by up to 0.06 Å, which gained 0.42 eV, and the defect's structures were given the same moves beforehand. The valence-band top is the perfect cell's highest level, moved by r²SCAN's step from its k-point to the true top. The gap of 6.01 eV is HSE06's by our DFT code on r²SCAN's structure, plus the 0.06 eV by which relaxing widened it at the cell's k-point. These values leave out spin–orbit coupling, which narrows the ground state's gap by 1.14 eV.", "With r²SCAN, VASP also relaxed the states that are stable or nearly so in a larger supercell, of 232 atoms whose images lie 15.4 Å apart, and corrected them likewise. That changed their energies by −0.02 eV at 0 and −0.02 eV at −1. HSE06 wasn't run in that cell, and its energies at those charges are given the same changes.", "As the Fermi level rises through the gap, the defect's charge goes from +1 to −1. (+1/−1) lies 0.75 eV above the valence-band top and 5.26 eV below the conduction-band bottom. It takes more than one electron at once, but there the charge 0 lies 0.01 eV higher, so near that a negative U isn't shown.", "Counting from the valence-band top, the study from r²SCAN's energies, in HSE06's gap of 5.95 eV on r²SCAN's structure, has (0/−1) at 1.81 eV. That study's energy at a charge of 0 isn't plain r²SCAN's, whose self-interaction tends to spread a carrier. The trapped hole's energy is taken from its orbital, as calculated in the same structure without that carrier.", "At a charge of −1, it has 9 O at 2.51 to 3.01 Å, where Bi had 9 O at 2.36 to 3.06 Å. At a charge of +1, it has 7 O at 2.17 to 2.54 Å, where Bi had 8 O at 2.36 to 2.75 Å (of which 1 O is now 3.01 Å away), and lies 0.3 Å off the site.", "The defect's own relaxation in HSE06 gained 0.41 eV at +1, 0.07 eV at 0 and 0.02 eV at −1. With self-interaction taken out, the study in r²SCAN traps a hole 1.81 eV from the valence-band top, at a charge of 0. Methods can differ by half an eV or more on such a carrier, even on one structure.", "The following capture's numbers are only for information, and aren't settled, since one of its two states isn't counted as stable. At a charge of 0 the defect can capture an electron from the conduction-band bottom, which frees 5.26 eV. The atoms then move, by 3.8 amu^½ Å in mass-weighted distance, and give 1.05 eV to phonons, so the emission peaks at 4.21 eV. Of that relaxation, 0.43 eV is the correction for the cell's size, mostly for the ions' polarisation beyond it. The motion and its forces are only those within the cell. By the forces that set off that motion, the phonons' mean energy is 85 meV, and so the Huang–Rhys factor is 12. That makes the band 0.70 eV wide at half its height in the cold, and 0.73 eV at 300 K. The two states' parabolas cross 4.2 eV up, which is the classical barrier to capture without light. Any error in HSE06's gap passes into these energies. This capture is at the level (0/−1), 0.75 eV above the valence-band top and 5.26 eV below the conduction-band bottom. That isn't among the levels above, since the state at a charge of 0 misses being stable by 0.01 eV where it comes nearest. In that state, with one unpaired electron and 35% of the atoms' spin on one Pb, it has 8 O at 2.40 to 2.78 Å, where Bi had 8 O at 2.36 to 2.75 Å.", "At a charge of +1 at least one starting structure didn't settle, or rearranged the whole cell, and is left out. Spin–orbit coupling is left out, and could move a level in the 6p shell of Pb by half an eV or more, though hardly one in its 6s shell.", "The levels on the other site are only for information, and are from r²SCAN's energies in the first supercell, counted from HSE06's valence-band top. On Bi2 it costs 0.11 eV more in mid-gap, and has (0/−1) at 1.63 eV.", "No starting structure put a second hole into the first one's distortion, so a state with two may lie lower than any here, which would deepen its level or add one.", "The remaining notes are on the crystal's structure and ground state.", "The ground state's band edges weren't searched for again with spin–orbit coupling, so its gap with that may be too wide.", "Without spin–orbit coupling, a wide gap in r²SCAN of an oxide of Bi is typically within about 10% of the measured edge of absorption."]}, "run_times": {"this_property": ["Our DFT code, r²SCAN single point, 2 runs (58 atoms): 15 s (16 k-points) and 37 s (60 k-points) on 16 vCPUs (AMD EPYC).", "Our DFT code, HSE06 single point with band energies (58 atoms, 8 k-points, bands at 4 k-points): 5.1 min on 32 vCPUs (AMD EPYC).", "Our DFT code, r²SCAN single point with band energies (58 atoms, 30 k-points, bands at 4 k-points): 27 s on 16 vCPUs (AMD EPYC).", "Our DFT code, r²SCAN DFPT Γ-point phonons, permittivity and Born charges with their ground state (58 atoms, 16 k-points, further k-points of its own for the field's response): 5.3 min on 16 vCPUs (AMD EPYC).", "pydefect, finite-size charge corrections, 86 runs: 2 to 9 s each on 4 vCPUs, summing to 4.5 min.", "Its runs, timed or not, include those on the perfect crystal, and the semilocal search for the defect's structures."]}}